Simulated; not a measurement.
{"formula": "Y2IrAu", "space_group": "Fm-3m", "property": "Mössbauer parameters", "of": {"nucleus": "197Au"}, "method": {"name": "r²SCAN", "program": "dft", "known_error": "In our tests on ten salts, and no alloy, its splittings missed the measured ones by 0.4 mm/s on average, and by as much where they were small."}, "notes": ["The parameters are for atoms at rest. They are calculated with harder PAW data than usual. Velocities are for the γ ray of 77.3 keV.", "The line was fitted to shifts from −1.47 to +2.45 mm/s, so one outside that range may be further off.", "The values leave out spin–orbit coupling."], "caution": "The crystal's structure or ground state is in some doubt; see the notes after the results.", "structure": {"cell": {"a": 6.995}, "sites": [["Y", "8c", 0.25, 0.25, 0.25], ["Ir", "4a", 0, 0, 0], ["Au", "4b", 0.5, 0.5, 0.5]], "relaxed_in": "r²SCAN", "starting_structure": "a calculated one from the Materials Project"}, "values": {"sites": {"Au": {"isomer_shift_mm_per_s": null, "quadrupole_splitting_mm_per_s": 0}}}, "ground_state": {"method": "r²SCAN", "program": "dft", "energy_above_hull_meV_per_atom": 31, "magnetic_order": "none"}, "notes_on_the_results": {"notes": ["At Au the isomer shift comes out as +6.09 mm/s.", "By Löwdin's projections, Au's d orbitals hold 9.59 electrons. These counts move charge from anions to cations, so they compare only between sites with like neighbours, and to about 0.03 electron.", "The isomer shift is against a source in Pt, from the density at the nucleus by a straight line that is fitted to the measured shifts of 12 sites. It misses those by nearly a fifth of their range, so the shift isn't given as a value.", "The remaining notes are on the crystal's structure and ground state.", "Another structure of this formula, one from Alexandria in space group P4/mmm, lies 19 meV per atom below the crystal."]}, "run_times": {"this_property": ["r²SCAN single point with electric field gradients, 2 runs (4 atoms, 800 eV cutoff): 33 s (17×17×17 k-mesh) and 64 s (23×23×23 k-mesh) on 4 vCPUs (AMD EPYC).", "r²SCAN single point (4 atoms, 14×14×14 k-mesh): 8 s on 4 vCPUs (AMD EPYC).", "Together these used 7.0 vCPU-minutes."]}}